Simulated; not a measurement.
{"material": "A free film of θ (C2/m) Al2O3 with (001) faces, 6 layers of cations thick, in a 2×1 cell, at its crystal's own lattice, with 3 × (HF taken up) on each face of the cell", "series": ["A free film of θ (C2/m) Al2O3 with (001) faces, 6 layers of cations thick, in a 2×1 cell, at its crystal's own lattice, with both faces ended alike. What changes is the ending.", "A free film of θ (C2/m) Al2O3 with (001) faces, 6 layers of cations thick, in a 2×1 cell, at its crystal's own lattice, with n × (HF taken up) on each face of the cell. What changes is the number n."], "method": "Plane-wave PAW DFT in VASP 6.6.1, with static nuclei and a 600 eV cutoff, on a neutral periodic film of Al24O36F6H6 with 14 Å of vacuum and a dipole correction. It was cut from the crystal's r²SCAN+rVV10 structure (indexed on a cell of 11.771, 2.904 and 5.610 Å at 90.0°, 104.0° and 90.0°), with a face of 5.807 × 6.062 Å at 76.1°. Energies are on a 2×2 k-mesh that is shifted off Γ. Levels are on a 2×2 one with Γ, which can miss a band's edge, and so are HSE06's energies, as differences from r²SCAN+rVV10's. One-shot HSE06 is HSE06's energy and levels on r²SCAN+rVV10's orbitals, without self-consistency. There is no vibrational energy, substrate or electrode. The learned potential PET-MAD, with an electrostatic term of ours, relaxed 887 arrangements of a face on 2 cuts of the crystal, with the inside held, and then 57 whole films. With its steps, r²SCAN+rVV10 relaxed 5 structures, and this is the lowest that keeps the phase. The others ended +0.00, +0.50, +0.56 and +0.60 eV from it. No larger cell was searched, and no other phase unless the film fell into it. Its cations were cut only as they can be in the face's smallest cell. Every atom was free, with no symmetry. The other functionals' values are single points on that structure and on its crystal's. By our own marks, a film keeps its phase if at most a twentieth of its middle layers' bonds break, as few are new, and as vectors they lie within 0.35 Å of the crystal's on average. A bond that moves by over 1.2 Å counts as broken.", "known_errors": ["We have no measured energy for this sort of ending.", "The crystals' ionisation energies in HSE06, one-shot or self-consistent, against 9 from photoemission on oxides and GaN: 7% off on average (our mark is 10%), and 3 are too large in size; the changes between them are 71% off (mark 50%), and 24 of 27 go the right way. This missed our marks.", "A search with twice the effort, from another seed, found a lower form, by over 0.02 J/m², in 3 of 34 films with an ending or moved ions that keep their phase. The largest gain was 0.09 J/m², or 8% of their mean surface energy.", "The records give the forms so found, but a film with no such start may have missed as much.", "With hydrogen on the faces, the levels depend on which of several nearly tied arrangements is lowest. In 33 of our first 94 watered films with several forms, those within 0.1 eV of each other differed by over 0.5 eV in the vacuum's step, and by up to 1.9 eV, or 30% of an ionisation energy.", "In PBEsol, Quantum ESPRESSO's energies for each area differ from VASP's by 1.1% on average, in 82 of our bare films.", "On average over the 27 of our bare Al2O3 films that had both, one-shot HSE06 differs from self-consistent HSE06 by 0.2% in the energy for each area, +0.06 eV (+0.8%) in the ionisation energy and -0.01 eV (-0.2%) in the gap."], "doubts": ["Some of these results are doubtful; see the notes after them."], "thickness_at_the_crystal's_density_nm": 1.63, "r²SCAN+rVV10_phase": "Of the 56 bonds that its middle has as cut, it has broken 0, and it has made 0 new. As vectors they lie 0.01 Å from the crystal's. The coordination there is 4.9. So it keeps its phase.", "energies": {"about": "The film's energy over that of its crystal and the gases, for the area of its two faces, so it's their mean. The cell takes up 6 HF, as free molecules at 0 K.", "surface_energy_J_per_m2": {"r²SCAN+rVV10": -1.136, "r²SCAN": -1.219, "PBEsol": -1.078, "LDA": -1.309, "one-shot HSE06": -1.099}, "the_compound's_usual_phase": "α (corundum, R-3c)", "the_film's_energy_over_that_phase's_crystal_and_the_gases_meV_per_cation": {"r²SCAN+rVV10": -125.0, "r²SCAN": -162.1, "PBEsol": -96.9, "LDA": -105.0, "one-shot HSE06": -150.2}, "its_own_crystal's_part_of_that_meV_per_cation": {"r²SCAN+rVV10": 76.9, "r²SCAN": 54.6, "PBEsol": 94.7, "LDA": 127.8, "one-shot HSE06": 45.1}, "coverage": "8.78 × (HF taken up) per nm²", "energy_of_the_change_from_the_bare_film_eV": {"for": "each (HF taken up)", "r²SCAN+rVV10": -2.204, "r²SCAN": -2.11, "PBEsol": -1.982, "LDA": -2.286, "one-shot HSE06": -1.922, "methods_agree_on_the_sign": "yes"}}, "r²SCAN+rVV10_stress": {"about": "The film's stress beyond its crystal's, as the mean of its two faces. It's positive where a face would shrink, and x is along the cell's first axis.", "surface_stress_N_per_m": {"xx": 0.0, "yy": -1.6, "xy": -0.02}}, "levels_eV": {"the_top's_vacuum_over_the_bottom's": {"r²SCAN+rVV10": 0.02, "r²SCAN": 0.02, "PBEsol": 0.02, "LDA": 0.02}, "about_the_edges": "Against the vacuum beside each face. The film's own edges are its last filled and first empty levels, wherever in the film they lie. The crystal's edges are those of the bulk, placed by the mean potential at the middle layers' cations, so they leave out surface states and confinement.", "the_film's_own_edges": {"r²SCAN+rVV10": {"top": {"ionisation_energy": 7.33, "electron_affinity": 1.63}, "bottom": {"ionisation_energy": 7.31, "electron_affinity": 1.61}, "gap": 5.7}, "one-shot HSE06": {"top": {"ionisation_energy": 8.18, "electron_affinity": 1.49}, "bottom": {"ionisation_energy": 8.16, "electron_affinity": 1.47}, "gap": 6.69}}, "the_crystal's_edges": {"r²SCAN+rVV10": {"top": {"ionisation_energy": 7.32, "electron_affinity": 1.75}, "bottom": {"ionisation_energy": 7.3, "electron_affinity": 1.73}, "gap": 5.56}, "one-shot HSE06": {"top": {"ionisation_energy": 8.16, "electron_affinity": 1.59}, "bottom": {"ionisation_energy": 8.14, "electron_affinity": 1.57}, "gap": 6.57}}, "change_in_the_crystal's_ionisation_energy_from_the_bare_film_as_the_faces'_mean": {"r²SCAN+rVV10": -1.16, "one-shot HSE06": -1.17, "methods_agree_on_the_sign": "yes"}}, "r²SCAN+rVV10_structure": {"about": "Coordinations are Hoppe's effective ones, with their weighted bond lengths. An anion's charge is Bader's, with its hydrogens'. A face's anions are those down to 1.2 Å under its outer layer of cations.", "space_group_within_0.05_A": "P-1", "its_cut_leaves_two_like_faces": true, "the_crystal": {"coordination": 4.9, "bond_A": 1.85, "bader_charge_e": 2.5, "anions": ["8 O on 3 cations at 1.81 Å, -1.66 e", "4 O on 4 cations at 1.93 Å, -1.68 e"]}, "layers_of_cations_from_the_top": {"coordination": [5.0, 4.9, 4.9, 4.9, 4.9, 5.0], "bond_A": [1.823, 1.847, 1.85, 1.85, 1.847, 1.823], "bader_charge_e": [2.52, 2.5, 2.5, 2.5, 2.5, 2.52]}, "spacings_between_them_A": [2.854, 2.601, 2.837, 2.601, 2.854], "their_changes_from_the_crystal's_percent": [0.6, -0.2, 0.0, -0.2, 0.6], "each_face's_anions_and_any_foreign_ones_inside": {"top": ["3 F on 2 cations at 1.87 Å, -0.88 e", "4 O on 3 cations at 1.81 Å, -1.66 e", "1 OH on 2 cations at 1.80 Å, -0.84 e", "1 OH2 on 0 cations, +0.03 e"], "bottom": ["3 F on 2 cations at 1.87 Å, -0.88 e", "4 O on 3 cations at 1.81 Å, -1.66 e", "1 OH on 2 cations at 1.80 Å, -0.84 e", "1 OH2 on 0 cations, +0.03 e"]}, "cell_A": [[5.807, 0.0, 0.0], [1.452, 5.886, 0.0], [0.0, 0.0, 34.4]], "fractional_positions": {"H": "0.2669 0.8278 0.7962; 0.1233 0.6753 0.7774; 0.0171 0.0176 0.7501; 0.2841 0.7573 0.2506; 0.1783 0.1000 0.2234; 0.0381 0.9471 0.2038", "O": "0.1091 0.8268 0.7878; 0.9795 0.0717 0.7233; 0.8251 0.6879 0.7029; 0.3249 0.6907 0.7022; 0.1652 0.3317 0.6757; 0.6645 0.3285 0.6753; 0.5203 0.9098 0.6418; 0.0192 0.9100 0.6416; 0.8599 0.5496 0.6174; 0.3599 0.5498 0.6174; 0.2045 0.1704 0.5902; 0.7043 0.1702 0.5901; 0.5384 0.8341 0.5689; 0.0384 0.8341 0.5689; 0.8828 0.4555 0.5410; 0.3828 0.4555 0.5410; 0.2241 0.0897 0.5176; 0.7241 0.0895 0.5176; 0.5750 0.6853 0.4832; 0.0750 0.6851 0.4831; 0.9164 0.3192 0.4598; 0.4165 0.3192 0.4598; 0.2610 0.9406 0.4319; 0.7610 0.9406 0.4318; 0.5951 0.6045 0.4107; 0.0949 0.6043 0.4105; 0.9397 0.2248 0.3834; 0.4397 0.2251 0.3833; 0.2803 0.8647 0.3591; 0.7792 0.8649 0.3590; 0.6349 0.4463 0.3255; 0.1343 0.4432 0.3251; 0.9746 0.0842 0.2985; 0.4743 0.0869 0.2979; 0.3199 0.7031 0.2775; 0.1945 0.9486 0.2128", "F": "0.1507 0.4125 0.7449; 0.6376 0.4118 0.7440; 0.4784 0.0710 0.7216; 0.8211 0.7038 0.2793; 0.6618 0.3632 0.2568; 0.1489 0.3622 0.2559", "Al": "0.9024 0.3728 0.7096; 0.4039 0.3785 0.7090; 0.0365 0.8399 0.6911; 0.5391 0.8364 0.6910; 0.1496 0.3914 0.6262; 0.6496 0.3909 0.6259; 0.2820 0.8606 0.6084; 0.7822 0.8604 0.6083; 0.4607 0.1436 0.5506; 0.9607 0.1436 0.5506; 0.5929 0.6153 0.5327; 0.0929 0.6152 0.5326; 0.2063 0.1594 0.4681; 0.7064 0.1593 0.4681; 0.3385 0.6311 0.4502; 0.8384 0.6311 0.4502; 0.5173 0.9143 0.3924; 0.0175 0.9141 0.3923; 0.6501 0.3837 0.3749; 0.1501 0.3832 0.3746; 0.7604 0.9385 0.3097; 0.2630 0.9349 0.3097; 0.8956 0.3964 0.2918; 0.3971 0.4022 0.2912"}}, "notes_on_the_results": {"doubts": ["It lies on another cut of the crystal than the one that breaks the fewest bonds, on which it ended higher or left its phase. Like films may lie on either cut, and a difference between them can be mainly due to that.", "Some of its molecules are on no cation, and can turn at little cost, so its levels and the vacuum's step are those of just one of many nearly tied arrangements."]}, "run_times": ["a crystal's r²SCAN+rVV10 relaxation in VASP, with steps from PET-MAD (10 atoms): 394 s on 16 vCPUs (Intel Xeon).", "a search of the faces with the learned potential PET-MAD, 7 runs (30 to 72 atoms): 96 to 489 s each on 16 vCPUs (AMD EPYC, Intel Xeon).", "a film's r²SCAN+rVV10 relaxation in VASP, with steps from PET-MAD, 6 runs (30 atoms): 283 to 620 s each on 16 vCPUs (AMD EPYC, Intel Xeon).", "a film's r²SCAN+rVV10 relaxation in VASP, with steps from PET-MAD, 6 runs (72 atoms): 385 to 2,267 s each on 32 vCPUs (AMD EPYC, Intel Xeon).", "relaxations with the learned potential PET-MAD, 5 runs (30 to 72 atoms): 21 to 42 s each on 8 vCPUs (AMD EPYC, Intel Xeon).", "a film's single points in VASP, in r²SCAN+rVV10, r²SCAN, PBEsol and the LDA, with Bader's charges by critic2 (72 atoms): 711 s on 32 vCPUs (AMD EPYC).", "a film's one-shot HSE06 single point in VASP, after one in r²SCAN+rVV10, 2 runs (30 to 72 atoms): 105 to 1,400 s each on 16 vCPUs (AMD EPYC, Intel Xeon).", "a crystal's single points in VASP, in r²SCAN+rVV10, r²SCAN, PBEsol and the LDA, with Bader's charges by critic2, 2 runs (10 to 20 atoms): 132 to 176 s each on 16 vCPUs (AMD EPYC).", "a crystal's one-shot HSE06 single point in VASP, after one in r²SCAN+rVV10 (20 atoms): 112 s on 16 vCPUs (Intel Xeon).", "a crystal's one-shot HSE06 single point in VASP, after one in r²SCAN+rVV10, 3 runs (10 atoms): 70 to 212 s each on 8 vCPUs (AMD EPYC).", "a crystal's r²SCAN+rVV10 relaxation in VASP, with steps from PET-MAD (10 atoms): 409 s on 8 vCPUs (AMD EPYC).", "a crystal's single points in VASP, in r²SCAN+rVV10, r²SCAN, PBEsol and the LDA, with Bader's charges by critic2, 2 runs (10 atoms): 143 to 185 s each on 8 vCPUs (AMD EPYC).", "a film's single points in VASP, in r²SCAN+rVV10, r²SCAN, PBEsol and the LDA, with Bader's charges by critic2 (30 atoms): 188 s on 16 vCPUs (AMD EPYC).", "a film's HSE06 single point in VASP, after one in r²SCAN+rVV10 (30 atoms): 466 s on 32 vCPUs (AMD EPYC).", "a crystal's HSE06 single point in VASP, after one in r²SCAN+rVV10 (10 atoms): 370 s on 16 vCPUs (AMD EPYC).", "a molecule's r²SCAN+rVV10 relaxation in VASP, and its single points in the other functionals (2 atoms): 496 s on 16 vCPUs (AMD EPYC)."]}